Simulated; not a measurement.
{"formula": "Tm2Ti2O7", "space_group": "Fd-3m", "property": "point defect", "of": {"defect": "interstitial H"}, "method": {"name": "DD-RSH-CAM supercell at one k-point, with the atoms held where r²SCAN left them after a search in PBEsol, and corrected for its size", "program": "VASP 6.6.1, with our DFT code for the band gap and the permittivities, and pydefect 0.10.1 for the correction", "known_error": "Hydrogen's levels were 0.13 eV from measured ones on average in eight semiconductors, though in wide gaps it came out deep where a shallow state is also seen."}, "notes": ["Charges from +1 to −3 were calculated, in a supercell of 88 atoms whose images lie 10.0 Å apart. There, at one mean-value k-point, away from Γ, VASP relaxed 18 defect structures with PBEsol, and then, with r²SCAN, the best at each charge that the defect held. A relaxation stops, often at its first step in the second functional, once it is predicted to gain under 4 meV more in the first or 8 meV in the second, and that gain is counted. One that runs out of steps may have up to 50 meV left. The size correction (after Kumagai and Oba) uses a static permittivity of over 200.", "The study in r²SCAN has these doubts. A charge more negative than −1 would be unusual for this defect, and isn't counted. Its last electrons may be trapped on the host's atoms beside it. Whether a charge more negative than −1 is stable isn't known, since that turns on an energy that this method can't give. The hybrid ran only on its structures, so a level beside a charge of −3 isn't settled here either.", "Only its likeliest places were calculated, so a lower one may have been missed. Only the nearest neighbours are listed, so longer bonds may be left out.", "The remaining notes are on the crystal's structure and ground state.", "A real form can lie above another if it is made at high pressure or temperature. DFT can also misrank two forms, as r²SCAN puts rutile above anatase, and hcp Co above bcc.", "Tm is calculated as trivalent, with its 4f electrons held in the core, so their moment and levels are left out. Its PAW file is pslibrary's, regenerated with an added f projector that was set by agreement with VASP.", "Tm's empty 4f level may really lie below the conduction band, and narrow the gap.", "The gap in r²SCAN is usually too narrow, unless a real 4f level lies inside it."], "caution": "Some of these results are doubtful; see the notes after them.", "structure": {"origin_choice": 2, "cell": {"a": 9.996}, "sites": [["Tm", "16c", 0, 0, 0], ["Ti", "16d", 0.5, 0.5, 0.5], ["O", "8a", 0.125, 0.125, 0.125], ["O", "48f", 0.4176, 0.125, 0.125]], "relaxed_in": "r²SCAN", "starting_structure": "a calculated one from the Materials Project"}, "values": {"host_band_gap_eV": 5.45, "stable_charges": [1, -1], "further_charges_may_be_stable": true, "transition_levels": [{"charges": "+1/-1", "above_valence_band_eV": 4.29, "below_conduction_band_eV": 1.16}]}, "ground_state": {"method": "r²SCAN", "program": "our DFT code", "energy_above_hull_meV_per_atom": 16, "magnetic_order_without_4f_moments": "none"}, "notes_on_the_results": {"notes": ["VASP then ran DD-RSH-CAM on six of the defect's structures and on the perfect cell, with the atoms held. Those are the states that were stable in r²SCAN or might become so, and the hybrid hasn't tested any other charge. The valence-band top is the perfect cell's highest level, moved by r²SCAN's step from its k-point to the true top, and the gap of 5.5 eV is DD-RSH-CAM's by our DFT code. The 4f electrons of Tm are held in the core, so any band edge, level or trapping that they would bring is left out. DD-RSH-CAM's share of exact exchange falls from 100% at short range to 19% at long range, which is the inverse of the crystal's electronic permittivity, and is half way between at 0.3 Å. Where a band edge is made of d levels whose shell isn't full, DD-RSH-CAM's gap can be far too wide: by 1 to 3 eV in the monoxides from MnO to NiO (Liu et al., 2020, J. Phys.: Condens. Matter 32, 015502). In our tests it is 0.7 eV too wide in TiO₂, whose shell is empty, and in LiCoO₂, whose cobalt has no moment, it is 6.5 eV where HSE06 gives 4.2.", "As the Fermi level rises through the gap, the defect's charge seems to go from +1 to −1, then −3. (+1/−1) lies 4.29 eV above the valence-band top and 1.16 eV below the conduction-band bottom. It takes more than one electron at once (negative U), and there the charge 0 lies 0.21 eV higher. (−1/−3) isn't settled, and came out 4.57 eV above the valence-band top and 0.89 eV below the conduction-band bottom. It takes more than one electron at once, but there the charge −2 lies 0.03 eV higher, so near that a negative U isn't shown.", "Counting from the valence-band top, the study from r²SCAN's energies, in HSE06's gap of 4.4 eV, has (+1/−1) at 3.29 eV; (−1/−3) at 3.66 eV. That puts (+1/−1) 1.12 eV and (−1/−3) 0.75 eV below HSE06's conduction-band bottom. Not all of that study's levels are settled.", "At a charge of +1, it has 1 O at 0.98 Å. At a charge of −1, it has 4 Ti at 2.00 to 2.04 Å and 6 O at 2.22 Å. At a charge of −3, it has 3 Ti at 1.91 Å and 5 O at 2.15 to 2.31 Å.", "At a charge of −2, DD-RSH-CAM leaves a force of 1.7 eV/Å, net of any in the perfect cell, on an atom of a localised state that misses being stable by 0.03 eV, so that state might gain up to some tenths of an eV by relaxing.", "The remaining notes are on the crystal's structure and ground state.", "The crystal lies 16 meV per atom above another structure of this formula, one from the Materials Project in space group P2_1."]}, "run_times": {"this_property": ["Our DFT code, r²SCAN DFPT permittivity and Born charges with their ground state (22 atoms, 4×4×4 k-mesh, 6×6×6 k-mesh for the field's response in a reduced basis): 2.2 min on 16 vCPUs (AMD EPYC).", "Our DFT code, RPA@r²SCAN dielectric matrix at one q-point with its ground state (22 atoms, 4 k-points, 1,042 empty bands, 150 eV screening cutoff): 22 s on 16 vCPUs (Intel Xeon).", "Our DFT code, DD-RSH-CAM single point (22 atoms, 3×3×3 k-mesh): 32 s on 16 vCPUs (Intel Xeon).", "Our DFT code, DD-RSH-CAM's screened stand-in single point with band energies (22 atoms, 3×3×3 k-mesh, bands at 1 k-point): 44 s on 16 vCPUs (Intel Xeon).", "Our DFT code, r²SCAN single point (22 atoms, 4×4×4 k-mesh): 8 s on 4 vCPUs (AMD EPYC).", "Our DFT code, HSE06 single point with band energies (22 atoms, 3×3×3 k-mesh, bands at 1 k-point): 32 s on 16 vCPUs (AMD EPYC).", "Our DFT code, r²SCAN single point with band energies (22 atoms, 4×4×4 k-mesh, bands at 4 k-points): 5 s on 4 vCPUs (AMD EPYC).", "Our DFT code, r²SCAN DFPT Γ-point phonons, permittivity and Born charges with their ground state (22 atoms, 4×4×4 k-mesh, 6×6×6 k-mesh for the field's response in a reduced basis): 6.0 min on 16 vCPUs (AMD EPYC).", "pydefect, finite-size charge corrections, 31 runs: 2 to 6 s each on 4 vCPUs, summing to 81 s.", "Its runs, timed or not, include those on the perfect crystal, and the semilocal search for the defect's structures."]}}